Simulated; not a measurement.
{"step": "H2O* → OH* + H*", "covered_by": "cymene*, 1 in the cell, or 0.6 a nm²", "abbreviations": {"cymene": "p-cymene, C10H14"}, "face": "Ru(10-15)", "about": "Part of a network of reactions for the thermal atomic layer deposition of Ru on itself. The slab was cut from the crystal at rev-vdW-DF2's lattice (a = 2.711, c = 4.276 Å), and is 7.2 Å thick, with its lowest 50% of atoms held. It has narrow (0001) terraces, between steps of both close-packed sorts. In rev-vdW-DF2's tests of this slab with Cl, CO and an adatom, a finer k-mesh than the energies' moved an energy of adsorption by up to 0.01 eV (0.6%), a wider cell (where the site was the same) by 0.01 eV (0.6%), and more held layers by 0.13 eV (7.0%), where the percentages are of those energies' mean size.", "method": "Plane-wave PAW DFT in our DFT code. rev-vdW-DF2 made the structures and vibrations, from starts that learned potentials proposed, and r²SCAN+rVV10, optB88-vdW and RPBE are single points on those structures. optB88-vdW is close kin to rev-vdW-DF2, so their agreement shows little. RPBE has no dispersion, so it binds large fragments too weakly, to the slab and to each other. A star marks what is adsorbed. Energies are electronic, with no zero-point energy unless they say so. PET-MAD ran with D3 dispersion. The slab is Ru100, with its lowest 50 atoms held, in a cell of 1.69 nm² by 25 Å, with a dipole correction. Its k-mesh is 2×2 shifted for structures and 2×2 shifted for energies, which are extrapolated from a Gaussian smearing of 0.2 eV. Each energy had a search for lower electronic states. rev-vdW-DF2's also tested for a magnet, and the other methods have spin only where it found one. In a bond or a structure the slab's atoms are marked (s) and the layer's (l), and z is from the slab's highest atom under the layer alone. Atoms count as bonded within 1.22 times the sum of their covalent radii plus 0.1 Å, and hollows of different stacking aren't told apart. Wavenumbers are with the slab held still, so by the reduced mass the stretch of a bond to one of its atoms is too low, by up to about half where that atom is much the lighter. The layer is held still too, so the stretch of a heavy atom's bond to one of its light atoms can be several times too low. The layer's copies are spectators, and whatever the equation names is added to them. Every structure has that same count, which stay whole on the slab but are arranged anew, and its energy is taken against the layer alone, as its own search arranged it, which needn't be the lowest way. What is added can squeeze the spectators into the rest of a small cell, which can cost more than on a wide face at this coverage. Only a metal atom that is added, bare or in a complex, may bond to spectators, and not if one of its ligands is their like. Any other bond to one counts as another species, and so as another step. Whether such a layer would form, or last at a process's temperature, isn't tested here. Each reactant and product is at its lowest found, in a cell of its own with the whole layer.", "the_layer_alone_in_rev-vdW-DF2": {"copies_by_their_bonds": {"C to 1 Ru (×5); H to 1 Ru": 1}}, "search": "The learned potential PET-MAD began 18 scans and 40 guesses with the bonds half made, tried tops in 64 further arrangements of the spectators, and refined the lowest. DFT tried 3 of its lowest paths, and a lower one may exist. Moves between sites, of the spectators too, are taken to be faster than the step.", "known_errors": ["Against 15 barriers of small molecules on Ru, Rh, Ir and NiAl, derived from measurements (three are those of functionals that match molecular beams, one of them RPBE), the mean absolute error was 0.41 eV (46% of the mean size) in rev-vdW-DF2, 0.50 (55%) in r²SCAN+rVV10, 0.35 (39%) in optB88-vdW and 0.16 (18%) in RPBE. On average rev-vdW-DF2 put the 7 from the gas 0.56 eV (77%) too low, the 5 splittings on the surface 0.29 eV (31%) too low and the 3 recombinations 0.28 eV (22%) too high. In rev-vdW-DF2, 29 differences between them of over 0.2 eV (0.87 on average) were 58% off, and 86% had the right sign. So rev-vdW-DF2 missed our pass mark (0.2 eV and 25%, with differences under 50% off and 85% right in sign). RPBE met it. Trends between faces are barely tested. No measured case had a halogen, a precursor or a large ligand, or was on Mo or a silicide.", "That check is of clean faces. Among spectators only two values were checked, water's binding among O on Ru and CO's barrier to burning among O on Rh (with 0.44 of a layer, against the measured 0.5), and the mean absolute error was 0.18 eV (20% of the mean size) in rev-vdW-DF2, 0.33 (37%) in r²SCAN+rVV10, 0.18 (21%) in optB88-vdW and 0.27 (30%) in RPBE. These are too few for a pass.", "A lower arrangement may exist. A fragment that is no step's reactant has seldom had such a start.", "Of 161 random states and tops on covered faces, a search twice as long from another seed found one lower by over 0.1 eV for 29 (18%), by 1.12 eV at most, and only a higher one for 25. It found one for 1 of the 2 that had none.", "In 14 random cases with no spin in the narrower cells, VASP's r²SCAN+rVV10 gave the saddles' heights over their two ends within 0.008 eV of this program's on average (1.0% of their mean size), and 0.04 eV at worst."], "outcome": "The top is a saddle that was converged on DFT's forces, with a negative curvature along its mode. DFT relaxations from its two sides gave the structures before and after it. Those could stop at 0.05 eV/Å, so either may be a shelf and no true minimum.", "top_above_the_reactants_eV": {"covered": {"rev-vdW-DF2": 0.68, "r²SCAN+rVV10": 0.71, "optB88-vdW": 0.65, "RPBE": 1.03, "range": "0.38 eV, 50% of their mean size (0.06 eV without RPBE)"}, "clean": {"rev-vdW-DF2": 0.5, "r²SCAN+rVV10": 0.54, "optB88-vdW": 0.55, "RPBE": 0.69}}, "top_above_the_free_molecule_eV": {"covered": {"rev-vdW-DF2": -0.13, "r²SCAN+rVV10": -0.23, "optB88-vdW": -0.18, "RPBE": 0.62, "range": "0.85 eV, 293% of their mean size (0.10 eV without RPBE)", "signs": "differ, but only by RPBE's"}, "clean": {"rev-vdW-DF2": -0.34, "r²SCAN+rVV10": -0.46, "optB88-vdW": -0.28, "RPBE": 0.29}}, "top_above_the_products_eV": {"covered": {"rev-vdW-DF2": 1.57, "r²SCAN+rVV10": 1.71, "optB88-vdW": 1.52, "RPBE": 1.77, "range": "0.25 eV, 15% of their mean size (0.19 eV without RPBE)"}, "clean": {"rev-vdW-DF2": 1.33, "r²SCAN+rVV10": 1.45, "optB88-vdW": 1.39, "RPBE": 1.46}}, "reaction_energy_eV": {"covered": {"rev-vdW-DF2": -0.88, "r²SCAN+rVV10": -1.0, "optB88-vdW": -0.87, "RPBE": -0.74, "range": "0.26 eV, 30% of their mean size (0.13 eV without RPBE)", "signs": "agree"}, "clean": {"rev-vdW-DF2": -0.83, "r²SCAN+rVV10": -0.91, "optB88-vdW": -0.84, "RPBE": -0.77}}, "rise_of_the_top_from_the_clean_face_eV": {"rev-vdW-DF2": 0.21, "r²SCAN+rVV10": 0.23, "optB88-vdW": 0.1, "RPBE": 0.34, "range": "0.24 eV, 109% of their mean size (0.13 eV without RPBE)", "signs": "agree"}, "rates": {"about": "By transition-state theory, at kT/h over the highest in free energy of the top and the two sides, with no tunnelling, diffusion or count of equivalent paths. Where two fragments meet, a constant is per site, and is to be multiplied by both coverages. The adsorbate's atoms vibrate harmonically on a rigid slab, with imaginary modes and those under 50 cm⁻¹ raised to that, which understates the entropy of what is loosely bound. They leave out the layer's own vibrations and the entropy of its arrangements.", "°C": [200, 300, 400], "forward": {"rev-vdW-DF2_zero_point_change_to_the_top_eV": -0.22, "rev-vdW-DF2_prefactor_over_the_top_at_300_°C_per_s": "1.9e+12", "log10_rate_constant_per_s": {"rev-vdW-DF2": [7.3, 8.2, 8.8], "r²SCAN+rVV10": [7.0, 8.0, 8.7], "optB88-vdW": [7.6, 8.5, 9.1], "RPBE": [3.6, 5.2, 6.3], "range": [4.0, 3.3, 2.8], "range_without_RPBE": [0.6, 0.5, 0.4]}}, "backward": {"rev-vdW-DF2_zero_point_change_to_the_top_eV": -0.1, "rev-vdW-DF2_prefactor_over_the_top_at_300_°C_per_s": "1.0e+13", "log10_rate_constant_per_s": {"rev-vdW-DF2": [-2.7, 0.1, 2.1], "r²SCAN+rVV10": [-4.2, -1.1, 1.0], "optB88-vdW": [-2.2, 0.5, 2.4], "RPBE": [-4.8, -1.6, 0.6], "range": [2.6, 2.1, 1.8], "range_without_RPBE": [2.0, 1.6, 1.4]}}, "from_the_gas": {"about": "Of an ideal gas that is trapped at every collision, and then either leaves or takes this step, on 15 sites a nm². It assumes a free way to where the path begins, which may be a ready hole in the layer, so the real chance may be orders of magnitude lower.", "collisions_per_site_and_s_at_10_Pa": [19000.0, 17000.0, 16000.0], "log10_chance_per_collision_if_the_way_in_is_free": {"rev-vdW-DF2": [-0.3, -0.5, -0.7], "r²SCAN+rVV10": [0.0, -0.1, -0.3], "optB88-vdW": [-0.1, -0.3, -0.5], "RPBE": [-8.0, -7.0, -6.3], "range": [8.0, 6.9, 6.0], "range_without_RPBE": [0.3, 0.4, 0.4]}}}, "in_rev-vdW-DF2": {"apart": {"H2O*": "O to 1 Ru", "H*": "H to 2 Ru", "OH*": "O to 2 Ru"}, "along_the_path": {"before": {"eV_against_the_top_on_the_structures_mesh": -0.5, "parting_O1–H2_Å": 0.99, "bonded": "O to 1 Ru"}, "top": {"eV_against_the_top_on_the_structures_mesh": 0.0, "parting_O1–H2_Å": 1.33, "bonded": "O to 2 Ru"}, "after": {"eV_against_the_top_on_the_structures_mesh": -1.2, "parting_O1–H2_Å": 3.13, "bonded": "O to 2 Ru; H to 3 Ru"}}, "at_the_top": {"bonds_to_the_slab_Å": {"O1–Ru(s)": [2.23, 2.24]}, "own_bonds_Å": {"O1–H3": 0.98}, "bader_charge_e": -0.34, "bader_charges_e": {"O1": -1.09, "H2": 0.2, "H3": 0.55}, "work_function_eV": {"the_layer_alone": 4.07, "with_it": 4.0}, "wavenumbers_cm-1": "1310i 165 203 357 428 503 518 950 3547", "to_the_nearest_spectators_Å": ["O1–H(l) 3.62"], "structure_Å": "O1 0.00 0.00 1.04; H2 -0.88 -0.50 0.18; H3 -0.19 -0.18 1.99; Ru(s) 0.58 1.83 -0.11; Ru(s) 1.83 -0.53 -0.11; H(l) -1.83 2.91 2.16"}}, "notes": ["Some of the clean face's values are from a cell of another width."], "doubts": ["The barrier to getting through the layer from the gas has no estimate here, and may be what limits this step."], "run_times": ["a search for a fragment's layers with the learned potential PET-MAD (220 atoms): 4,286 s on 16 vCPUs (AMD EPYC).", "anneals by molecular dynamics, and relaxations with a learned potential, and not DFT (124 atoms): 98 s on one shared H100.", "relaxations with a learned potential, and not DFT (124 atoms): 2 s on one shared H100.", "rev-vdW-DF2 relaxation of a slab in our DFT code, 6 runs (124 atoms): 366 to 1,189 s each on 16 vCPUs (AMD EPYC, Intel Xeon).", "rev-vdW-DF2 single point on a slab in our DFT code, with a search for lower electronic states, 3 runs (124 to 127 atoms): 75 to 2,181 s each on 16 vCPUs (AMD EPYC, Intel Xeon).", "a search for a fragment's poses with the learned potential PET-MAD (103 atoms): 220 s on 16 vCPUs (Intel Xeon).", "a search for a step's saddles with the learned potential PET-MAD, 2 runs (103 to 127 atoms): 871 to 1,142 s each on 16 vCPUs (AMD EPYC).", "a search for a fragment's poses among spectators with the learned potential PET-MAD (127 atoms): 470 s on 16 vCPUs (Intel Xeon).", "rev-vdW-DF2 search for a saddle and its ends in our DFT code, with the learned potential PET-MAD choosing the steps (127 atoms): 2,031 s on 16 vCPUs (AMD EPYC).", "r²SCAN+rVV10 single point on a slab in our DFT code, with a search for lower electronic states, 2 runs (124 to 127 atoms): 263 to 368 s each on 16 vCPUs (AMD EPYC).", "optB88-vdW single point on a slab in our DFT code, with a search for lower electronic states, 2 runs (124 to 127 atoms): 65 to 124 s each on 16 vCPUs (AMD EPYC, Intel Xeon).", "RPBE single point on a slab in our DFT code, with a search for lower electronic states, 2 runs (124 to 127 atoms): 50 to 129 s each on 16 vCPUs (AMD EPYC, Intel Xeon).", "rev-vdW-DF2 force constants of an adsorbate by finite differences in our DFT code (127 atoms): 2,066 s on 16 vCPUs (Intel Xeon)."]}